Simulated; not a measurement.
{"formula": "Nb12MoO33", "space_group": "P1", "property": "second-order optical susceptibility", "method": {"name": "r²SCAN perturbation theory to third order, for the electrons at low frequency with the ions held", "program": "The DFT code, with our own scripts for the figures over directions", "known_error": "In our tests on 17 crystals with gaps over 1.5 eV in r²SCAN, a main entry was typically 15% from the one measured with infrared light and at worst 3 times it, in NaNO₂, and small entries were far rougher."}, "notes": ["The response has local fields but no excitons, and keeps r²SCAN's own gap, which is about 2.5 eV on its k-mesh, though a mesh can miss the band edges.", "d is half of χ⁽²⁾, in Voigt's notation with x along a and y in the plane of a and b. Symmetry, and Kleinman's at low frequency, gives the entries that aren't listed, and all change sign in the inverted crystal.", "A powder's d is Kurtz and Perry's root mean square over orientations, which ignores phase matching. The largest d is a size, without its sign.", "Miller's ratio is the powder's d over the cube of the mean linear susceptibility.", "The remaining notes are on the crystal's structure and ground state.", "The gap in r²SCAN is typically 20 to 30% too narrow, by our tests."], "values": {"powder_d_pm_per_V": 0.61, "largest_d_with_pump_and_harmonic_polarised_alike_pm_per_V": 0.88, "light_polarised_for_that_d": "at θ = 36° from z and φ = −173° from x", "d_pm_per_V": {"d13": 0.74, "d12": -0.69, "d14": -0.13, "d11": 0.05, "d31": -0.01, "d22": -0.01, "d33": 0.0, "d16": 0.0, "d23": 0.0, "d32": 0.0}, "refractive_indices_for_light_polarised": {"at θ = 74° from z and φ = −167° from x": 2.25, "at θ = 76° from z and φ = −73° from x": 2.252, "at θ = 22° from z and φ = 56° from x": 2.283}, "miller_ratio_pm_per_V": 0.009}, "structure": {"cell": {"a": 3.822, "b": 11.373, "c": 15.068, "alpha": 83.55, "beta": 82.77, "gamma": 80.34}, "sites": [["Nb", "1a", 0, 0, 0], ["Nb", "1a", 0.0145, 0.2375, 0.6678], ["Nb", "1a", 0.0901, 0.4723, 0.3324], ["Nb", "1a", 0.1669, 0.9077, 0.7603], ["Nb", "1a", 0.2147, 0.1429, 0.4242], ["Nb", "1a", 0.3398, 0.8138, 0.5188], ["Nb", "1a", 0.6001, 0.7538, 0.0548], ["Nb", "1a", 0.7091, 0.4247, 0.1494], ["Nb", "1a", 0.7624, 0.66, 0.8134], ["Nb", "1a", 0.8244, 0.0953, 0.2413], ["Nb", "1a", 0.9137, 0.3302, 0.9059], ["Nb", "1a", 0.9329, 0.5676, 0.5737], ["Mo", "1a", 0.2133, 0.7838, 0.2868], ["O", "1a", 0.0124, 0.5293, 0.4425], ["O", "1a", 0.0357, 0.6541, 0.2727], ["O", "1a", 0.0713, 0.8041, 0.0556], ["O", "1a", 0.0872, 0.9426, 0.883], ["O", "1a", 0.1118, 0.063, 0.7119], ["O", "1a", 0.1369, 0.1846, 0.5365], ["O", "1a", 0.1607, 0.3093, 0.3679], ["O", "1a", 0.186, 0.4379, 0.1839], ["O", "1a", 0.2427, 0.7079, 0.8065], ["O", "1a", 0.2588, 0.8481, 0.6356], ["O", "1a", 0.2863, 0.9663, 0.4627], ["O", "1a", 0.3126, 0.0914, 0.2777], ["O", "1a", 0.3799, 0.3329, 0.918], ["O", "1a", 0.417, 0.6125, 0.5575], ["O", "1a", 0.4318, 0.7525, 0.3849], ["O", "1a", 0.4981, 0.8151, 0.1888], ["O", "1a", 0.5147, 0.9551, 0.0162], ["O", "1a", 0.5484, 0.2347, 0.6557], ["O", "1a", 0.6109, 0.4762, 0.2959], ["O", "1a", 0.6429, 0.6013, 0.1109], ["O", "1a", 0.6713, 0.7195, 0.938], ["O", "1a", 0.6868, 0.8597, 0.7672], ["O", "1a", 0.7386, 0.1297, 0.3897], ["O", "1a", 0.7663, 0.2583, 0.2058], ["O", "1a", 0.7888, 0.383, 0.0371], ["O", "1a", 0.8172, 0.5047, 0.8618], ["O", "1a", 0.8427, 0.625, 0.6906], ["O", "1a", 0.8617, 0.7635, 0.518], ["O", "1a", 0.8921, 0.9135, 0.3009], ["O", "1a", 0.9134, 0.0383, 0.1312], ["O", "1a", 0.9413, 0.1583, 0.9605], ["O", "1a", 0.9638, 0.2838, 0.7869], ["O", "1a", 0.9897, 0.4093, 0.6131]], "relaxed_in": "r²SCAN", "starting_structure": "a guess, made by putting other elements into another crystal's structure, and relaxing or resizing it with learned potentials"}, "ground_state": {"method": "r²SCAN", "program": "dft", "energy_above_hull_meV_per_atom": 0, "magnetic_order": "none"}, "run_times": {"this_property": ["r²SCAN DFPT Raman tensors and χ⁽²⁾ with their ground state (46 atoms, 24 k-points, further k-points of its own for the field's response): 27 min on 16 vCPUs (Intel Xeon)."]}}